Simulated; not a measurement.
{"formula": "NaCdAs", "space_group": "Pnma", "property": "refractive index and optical absorption", "method": {"name": "r²SCAN by independent particles, moved to HSE06's gap, without excitons, local fields, phonons or spin–orbit coupling", "program": "dft"}, "notes": ["Optical spectrum by independent particles, in the DFT code with r²SCAN, without excitons, local fields, phonons or spin–orbit coupling. Every transition is moved up by 0.15 eV, which makes the least direct gap 0.23 eV, as in HSE06. That is also its band gap."], "caution": "Some of these results are doubtful; see the notes after them.", "values": {"refractive_index_at_589_nm": null, "onset_of_direct_absorption_at_1_per_μm_eV": null}, "structure": {"cell": {"a": 7.549, "b": 4.461, "c": 8.071}, "sites": [["Na", "4c", 0.018, 0.25, 0.1741], ["Cd", "4c", 0.1507, 0.25, 0.5749], ["As", "4c", 0.2782, 0.25, 0.8912]], "relaxed_in": "r²SCAN", "starting_structure": "a measured one from the Crystallography Open Database"}, "ground_state": {"method": "r²SCAN", "program": "dft", "energy_above_hull_meV_per_atom": 0, "magnetic_order": "none"}, "notes_on_the_results": {"notes": ["The unshifted direct gap is under 0.15 eV. The dipoles grow as one over that gap, and a shift doesn't shrink them, so the absorption near the edge can be far too high. So none of the figures in these notes is given as a value.", "The transition across r²SCAN's least direct gap, at Γ, is allowed: its Kane energy 2|p|²/m is 6.02 eV, as a mean over polarisations (7.9 along a, 10 along b and 0.00 along c). That is summed over the 2 transitions within about 0.03 eV of the lowest. Another strong one lies only 0.15 eV higher, and isn't counted.", "Averaged over polarisations, absorption reaches 1 per μm (10⁴ cm⁻¹) at 0.39 eV, which is 0.16 eV above the band gap of 0.23 eV, and 10 per μm at 1.54 eV. At 589 nm (2.10 eV) it is 17 per μm.", "Some polarisation reaches 1 per μm at 0.30 eV, and at 0.47 eV all of them do, a spread of 0.17 eV. By axis, it is first reached at 0.34 eV along a, 0.30 eV along b and 0.47 eV along c.", "Up to 7 eV, the mean ε₂ has a peak of 16 at 3.9 eV.", "With the ions held, the mean permittivity is 13.39 in the static limit, for a long-wave index of 3.66 and a birefringence of 0.296. At 589 nm the mean refractive index is 3.62 (3.66 along a, 3.30 along b and 3.90 along c), with a birefringence of 0.594. That photon's energy lies above the direct gap, so the index there is the real part of a complex one, and can change fast with the wavelength. The mean index rises by 0.3961 from 656 to 486 nm, for an Abbe number of 6.6, which doesn't count, since the crystal absorbs at or near those wavelengths.", "Sunlight (AM1.5G) offers 69.0 mA/cm² above the band gap of 0.23 eV, of which a film 500 nm thick on a mirror, with no reflection at its front, absorbs 66.2. With only the radiative loss of a perfect absorber with that gap, the film's efficiency would be 2.3%.", "The shift exceeds the gap that it corrects, so the strength of the absorption near the edge is uncertain.", "The remaining notes are on the crystal's structure and ground state.", "Learned potentials relaxed some other structures of this formula and put them higher, and DFT didn't calculate them, so one may still be lower.", "In r²SCAN, a gap as narrow as this crystal's is often half the real one, or less."], "on_the_method": {"known_error": "Our tests don't cover a spectrum that fails its checks."}}, "run_times": {"this_property": ["HSE06 single point with band energies, 3 runs (12 atoms, 54 k-points): from 44 s (bands at 2 k-points) to 58 s (bands at 4 k-points) on 16 vCPUs (AMD EPYC), summing to 2.4 min.", "r²SCAN single point with independent-particle optics, 2 runs (12 atoms, 224 k-points): 31 s (1 k-point for the optics, 16 empty bands) and 40 min (51 empty bands) on 4 vCPUs (AMD EPYC).", "Together these used 3.4 vCPU-hours."]}}